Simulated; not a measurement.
{"formula": "KFeF4", "space_group": "Pnma", "property": "relaxed structure and formation energy", "method": {"name": "r²SCAN+U (U = 2.5 eV on Fe)", "program": "dft", "known_error": "On oxides and halides with a U in our tests, it missed measured formation enthalpies by 0.03 eV per atom and volumes by 1% on average. Its competing phases and elements may have used any of our builds. Put on one zero, their energies agreed within 0.13 meV per atom in nine of ten, but about one magnetic run in fifty ended in another state."}, "notes": ["A learned potential took the relaxation's first steps, and DFT finished it. No distortion of lower symmetry was looked for, except any that an order of spins or orbitals brings, so the crystal may be unstable against one.", "The hull is built from a list of measured and predicted phases of these elements, in the same method. Most of those were relaxed by a learned potential and then loosely by DFT, which in a few left the potential's cell as it was.", "The energies of the metals with a U, and of O₂, F₂ and Cl₂, each have a shift that is fitted to measured formation enthalpies.", "In our tests on fluorides of Cr and Co, the method favoured the metal's higher valence by about 0.2 eV per metal atom, which bears on the energy above the hull.", "A label such as K1 counts that element's sites, in the structure's order.", "The formation energy is relative to bcc K, Fe's fitted energy and F₂'s fitted energy.", "In our tests on five chlorides and bromides, the gap in r²SCAN with a U was up to 1.5 eV too narrow. We have tested no fluoride, whose gap may be several eV too narrow.", "r²SCAN+U can choose the wrong magnetic order, or give one to a crystal that really has none."], "structure": {"cell": {"a": 12.212, "b": 7.606, "c": 7.793}, "sites": [["K", "4c", 0.0138, 0.25, 0.1241], ["K", "4c", 0.0276, 0.25, 0.6253], ["Fe", "8d", 0.248, 0.5008, 0.3745], ["F", "4c", 0.2828, 0.25, 0.3379], ["F", "4c", 0.2887, 0.25, 0.9113], ["F", "8d", 0.0967, 0.0468, 0.3656], ["F", "8d", 0.1011, 0.0496, 0.8841], ["F", "8d", 0.2463, 0.0408, 0.6245]], "relaxed_in": "r²SCAN+U (U = 2.5 eV on Fe)", "before_relaxation": {"source": "a measured one from the Crystallography Open Database", "space_group": "Pmn2_1", "cell": {"a": 7.608, "b": 12.272, "c": 7.767}, "sites": [["K", "2a", 0, 0.2231, 0], ["K", "2a", 0, 0.2304, 0.4986], ["K", "2a", 0, 0.7279, 0.2499], ["K", "2a", 0, 0.7344, 0.7491], ["Fe", "4b", 0.2496, 0.4991, 0.9967], ["Fe", "4b", 0.2497, 0.9991, 0.2449], ["F", "2a", 0, 0.4636, 0.9769], ["F", "2a", 0, 0.4653, 0.5298], ["F", "2a", 0, 0.9647, 0.2837], ["F", "2a", 0, 0.9679, 0.7176], ["F", "4b", 0.2008, 0.6501, 0.9916], ["F", "4b", 0.2025, 0.1502, 0.7373], ["F", "4b", 0.2041, 0.1477, 0.2488], ["F", "4b", 0.2053, 0.651, 0.502], ["F", "4b", 0.2175, 0.0024, 0.9971], ["F", "4b", 0.2205, 0.5013, 0.2459]]}}, "values": {"formation_energy_eV_per_atom": -2.844, "energy_above_hull_meV_per_atom": 0, "band_gap_eV": 3.62, "gap_is_direct": true, "least_direct_gap_eV": 3.62, "density_g_per_cm3": 3.14, "volume_Å3_per_atom": 15.08, "magnetic_order": "antiferromagnetic", "kind_of_order_is_decided_in_this_method": true, "net_moment_μB_per_formula_unit": 0.0, "dimensions_of_bonding": 3, "is_polar": false, "nearest_neighbours_Å": {"Fe–F": 1.88, "K–F": 2.64}, "neighbours": {"K1": "7 F (4 at 2.64, 2 at 2.68 and 1 at 2.84 Å)", "K2": "9 F at 2.68 to 3.11 Å", "Fe": "6 F (2 at 1.88, 3 at 1.97 and 1 at 1.98 Å) [FeF₆ octahedron]", "F1, F2 and F5": "2 Fe at 1.97 to 1.98 Å (149 to 162° apart) and 1 K at 2.84 to 3.11 Å", "F3 and F4": "1 Fe at 1.88 Å and 3 K at 2.64 to 2.72 Å"}, "shortest_distances_of_other_pairs_Å": {"K–Fe": 3.77, "Fe–Fe": 3.79, "K–K": 3.89}, "lowest_mixture_of_other_formulas": [{"formula": "K2FeF5", "space_group": "C2/m", "share_of_atoms": 0.667, "formation_energy_eV_per_atom": -2.925, "structure_is_from": "the Materials Project"}, {"formula": "FeF3", "space_group": "R-3c", "share_of_atoms": 0.333, "formation_energy_eV_per_atom": -2.638, "structure_is_from": "the Materials Project"}], "energy_above_that_mixture_meV_per_atom": -15}, "measured": ["Measured at an unlisted temperature, in space group Pmn2_1: a = 7.608 Å, b = 12.272 Å and c = 7.767 Å (Physica Status Solidi, Sectio A: Applied Research 115, 149, 1989; COD 1540088). The relaxed volume is 0.2% smaller. The relaxed crystal is more symmetric than the measured one: its cell's shape differs by strains of up to 0.4%, and its atoms are displaced by up to 0.13 Å.", "The measured magnetic order is antiferromagnetic, by neutron diffraction, on a single crystal, at low temperature, for the crystal whose published structure has space group Pmn2_1 (Heger and Geller, Physica Status Solidi (b), 1972).", "The measured Néel temperature is 136.2 K, by Mössbauer spectroscopy, for the crystal whose published structure has space group Pmn2_1 (Slivka et al., Physical Review B, 1984).", "A real order can be non-collinear, or repeat over a longer distance than any of the few arrangements that are calculated.", "Measured on KFeF4 (Pmn21): volume 15.11 Å³/atom (diffraction)."], "notes_on_the_results": {"notes": ["The crystal's relaxation began in space group Pmn2_1 with 48 atoms in the primitive cell, and ended within 0.03 Å of the higher symmetry of space group Pnma.", "Through its 6 F, Fe shares corners with 4 Fe (Fe–F–Fe 149 to 162°). That count leaves out K.", "Another structure of this formula, one from the Materials Project in space group Cmcm, lies 1 meV per atom above the crystal, which counts as a tie, and has nearly the same volume.", "The relaxed crystal is itself among the listed phases, and the Materials Project or the COD lists a sample in its space group.", "Occupations of the d shells' natural orbitals, out of 1 for each spin, with U = 2.5 eV on Fe: Fe, majority 0.99 × 5 and minority 0.22, 0.18, 0.09 × 2, 0.07.", "The band gap is direct, at the zone-boundary point k = (0, 0.5, 0.5). Here k is in the reciprocal axes of the conventional cell."]}, "run_times": {"relaxation_and_ground_state": ["The learned potential PET-OMat, first guess at the structure, which DFT may not use (48 atoms): 14 s on 4 vCPUs (AMD EPYC).", "r²SCAN+U single point, 40 runs (spin-polarised): from 11 s (48 atoms, 16 k-points, light settings) to 51 s (48 atoms, 18 k-points, light settings) on 16 vCPUs, summing to 19 min.", "r²SCAN+U single point (48 atoms, 18 k-points, light settings): 36 s on 4 vCPUs (Intel Xeon).", "r²SCAN+U relaxation, 5 runs (48 atoms, spin-polarised): from 60 s to 2.8 min (both of those: 75 k-points, 2 steps) on 16 vCPUs, summing to 8.6 min.", "r²SCAN+U single point with band energies, 2 runs (48 atoms, 75 k-points, spin-polarised): 92 s (bands at 16 k-points) and 2.3 min (bands at 48 k-points) on 16 vCPUs.", "Together these used 8.4 vCPU-hours."]}}